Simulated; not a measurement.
{"formula": "Fe2RhPt", "space_group": "Cmmm", "property": "plasma frequency and Fermi velocity", "method": {"name": "r²SCAN", "program": "The DFT code and BoltzTraP2 26.3.1", "known_error": "In our tests on 28 metals, its plasma frequencies missed the measured ones by 13% in the median and were mostly too high, most of all in the magnets Fe and FeSn, at 1.7 and 2.6 times the measured."}, "notes": ["BoltzTraP2 interpolated the bands from 810 irreducible k-points. The sums over the Fermi surface are at 300 K, without spin–orbit coupling. The plasma frequency is Drude's, unscreened. All electrons are taken to have one mean free path λ, which isn't calculated. Correlations that make electrons heavier are left out.", "These are the figures of the magnetic order that is given, and can change much with that order.", "The remaining notes are on the crystal's structure and ground state.", "r²SCAN puts the magnetic metals Cr, Fe and Co too low in energy beside many of their compounds, so one that has been made can seem unstable, most of all where that element is among its competing phases.", "r²SCAN can give a metal moments that are too large, or that the real one lacks, and can choose the wrong order."], "structure": {"cell": {"a": 5.584, "b": 6.949, "c": 2.791}, "sites": [["Fe", "4e", 0.25, 0.25, 0], ["Rh", "2c", 0.5, 0, 0.5], ["Pt", "2d", 0, 0, 0.5]], "relaxed_in": "r²SCAN", "starting_structure": "a calculated one from the Alexandria database"}, "values": {"plasma_frequency_eV": 4.26, "rms_fermi_velocity_1e5_m_per_s": 4.17, "resistivity_times_mean_free_path_1e-16_ohm_m2": 12.0, "lowest_plasma_frequency_eV": 3.26, "highest_plasma_frequency_eV": 5.73, "resistivity_times_mean_free_path_along_best_axis_1e-16_ohm_m2": 6.95, "resistivity_times_mean_free_path_along_worst_axis_1e-16_ohm_m2": 19.0}, "ground_state": {"method": "r²SCAN", "program": "dft", "energy_above_hull_meV_per_atom": 33, "magnetic_order": "antiferromagnetic"}, "notes_on_the_results": {"notes": ["The plasma frequency is 5.73 eV along b, 3.32 along a and 3.26 along c, with a root mean square of 4.26. On their own k-mesh, these sums have 0.54 states per eV and atom at the Fermi level.", "The resistivity times λ is 6.95 × 10⁻¹⁶ Ω m² along b, 18.5 along a and 19.0 along c, with a harmonic mean of 12.0."]}, "run_times": {"this_property": ["r²SCAN single point with band energies, 6 runs (8 atoms, 810 k-points, spin-polarised): from 15 s (bands at 405 k-points) to 51 s (bands at 320 k-points) on 16 vCPUs, summing to 3.5 min.", "BoltzTraP2, band interpolation and Boltzmann transport, 3 runs (8 atoms, 12 bands): from 7 s (150 irreducible k-points) to 12 s (810 irreducible k-points) on 4 vCPUs (AMD EPYC), summing to 28 s.", "Together these used 58 vCPU-minutes."]}}